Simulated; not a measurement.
{"formula": "Y2Au4Ga5", "space_group": "Fmmm", "property": "Bader charges", "method": {"name": "r²SCAN, with Bader's analysis of the density", "program": "our DFT code", "known_error": "In our tests on over 100 crystals, our DFT code's and VASP's mean charges of an element differed by 0.01 e in the median, and by about 0.3 e at most, in perchlorates, where our DFT code's match a calculation with all the electrons."}, "notes": ["Sites are numbered by element in the order of the structure's list, and are given only where an element's atoms differ by 0.05 e or more.", "A Bader charge is not an oxidation state: in a salt it's usually smaller, and in an alloy it also counts how the atoms share the space.", "Our own script averages the atoms' charges, and gives any maximum of the density on a bond between two like atoms of a non-metal or metalloid to those atoms.", "Electrons between the atoms, as in an electride, count as an atom's unless the density has a maximum there.", "The values leave out spin–orbit coupling."], "structure": {"cell": {"a": 5.338, "b": 9.036, "c": 17.902}, "sites": [["Y", "8i", 0, 0, 0.3993], ["Au", "16m", 0, 0.1609, 0.1351], ["Ga", "4a", 0, 0, 0], ["Ga", "8e", 0.25, 0.25, 0], ["Ga", "8f", 0.25, 0.25, 0.25]], "relaxed_in": "r²SCAN", "starting_structure": "a calculated one from the Alexandria database"}, "values": {"mean_charges_e": {"Y": 1.72, "Au": -0.96, "Ga": 0.08}, "charges_of_unlike_sites_e": {"Ga1": -0.08, "Ga2": -0.2, "Ga3": 0.45}, "mean_basin_volumes_Å3": {"Y": 16.2, "Au": 24.4, "Ga": 17.2}}, "ground_state": {"method": "r²SCAN", "program": "our DFT code", "energy_above_hull_meV_per_atom": 95, "magnetic_order": "none"}, "run_times": {"this_property": ["Our DFT code, r²SCAN single point with Bader charges (11 atoms, 384 k-points): 41 s on 4 vCPUs (AMD EPYC)."]}}